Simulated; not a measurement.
{"formula": "Ir4InSb12", "space_group": "Im-3", "property": "optical response and colour of a metal", "method": {"name": "r²SCAN", "program": "dft", "known_error": "In our tests on 21 metals, its reflectance near 633 nm missed the measured one by 4 percentage points in the median, but by 19 to 28 in copper, TiN and AuAl₂, and in an earlier test by 38 in VN."}, "notes": ["The spectrum is that of independent particles, without local fields or spin–orbit coupling. The free electrons' damping isn't calculated, but taken as 0.1 eV. The transitions between bands are smeared by 0.1 eV, and their lifetimes, which would smooth peaks and dips, are left out.", "A reflectance is a flat surface's at normal incidence, and the colour is that of its mirror reflection in daylight. They and ε are means over polarisations. The film is free-standing and has that mean ε, and the sunlight is AM1.5G. The sphere is far smaller than the wavelength, and a value for a range is a mean over photon energy.", "The lowest plasmon is taken as the first energy at which ε₁ rises through zero with an ε₂ under 2, or under 5 if that zero is sharp. The strongest peak of energy loss can lie far higher. Over 8 eV ε₁ often grazes zero, so the plasmon can be many eV wide, and another zero could have counted. Its energy hasn't been tested against measurement."], "values": {"unscreened_plasma_energy_of_free_electrons_eV": 2.25, "lowest_plasmon_eV": 16.33, "interband_onset_eV": null, "reflectance_percent": {"450 nm": 53, "550 nm": 55, "633 nm": 50, "650 nm": 50}, "permittivity_at_633_nm": {"ε1": 26, "ε2": 17}, "interband_ε2": {"0.5 eV": 14, "0.75 eV": 12, "1 eV": 4.6, "1.25 eV": 5.5, "1.5 eV": 9.5, "2 eV": 18, "3 eV": 31, "5 eV": 11}, "colour_CIELAB": {"L*": 78, "a*": -4, "b*": 0, "C*": 4}, "sunlight_absorbed_by_an_opaque_piece_percent": 52, "daylight_through_a_10_nm_film_percent": 14, "absorption_of_a_small_sphere_in_water_um2_per_um3": {"400 to 700 nm": 6.0, "700 to 1350 nm": 1.7}, "mean_interband_ε2_from_800_to_2500_nm": 8.5}, "structure": {"cell": {"a": 9.38}, "sites": [["Ir", "8c", 0.25, 0.25, 0.25], ["In", "2a", 0, 0, 0], ["Sb", "24g", 0, 0.1534, 0.3388]], "relaxed_in": "r²SCAN", "starting_structure": "a calculated one from the Alexandria database"}, "ground_state": {"method": "r²SCAN", "program": "dft", "energy_above_hull_meV_per_atom": 55, "magnetic_order": "none"}, "notes_on_the_results": {"notes": ["The mean ε₁ first rises through zero at 0.52 eV, but with an ε₂ of 17 that is too damped to count as a plasmon. The lowest zero that is sharp, or has little loss, is the plasmon at 16.33 eV.", "Up to 8 eV, the mean ε₂ of the transitions between bands has local peaks of 32 at 2.4 eV and 32 at 3.1 eV. It is already over 1 at 0.3 eV, the lowest energy that is looked at, so no onset is given. A clear window, in which it stays under 1 just above the plasmon, is looked for only where the plasmon lies under 5 eV.", "Between 0.5 and 5 eV, a small sphere of it in water absorbs with its most prominent peak at 0.82 eV, where its cross-section for each volume is 3.7 μm² per μm³ and ε is 8.2 + 11i. By 5 eV that cross-section has risen further, to 47. The sphere's plasmon needs ε₁ near −3.5 and a small ε₂."]}, "run_times": {"this_property": ["r²SCAN single point with independent-particle optics (17 atoms, 6×6×6 k-mesh, 271 bands, k·p interpolation between the k-points): 2.7 min on 4 vCPUs (Intel Xeon)."]}}